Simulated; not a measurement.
{"title": "A matched pair for the selective deposition of Ru: Ru(tmm)(CO)₃, with no inhibitor, on Ru(0001) and on dried SiO₂", "precursor": "Ru(tmm)(CO)₃ [tricarbonyl(trimethylenemethane)ruthenium]", "co-reactant": "H₂ [hydrogen]", "series": ["Selective deposition: each precursor, with no inhibitor, on two surfaces. The first is bare Ru(0001), and the second is dried amorphous SiO₂, with strained, exposed Si and 1.4 free OH per nm²", "Selective deposition: Ru(tmm)(CO)₃ [tricarbonyl(trimethylenemethane)ruthenium], with no inhibitor, on two surfaces. The first is bare Ru(0001), and the second is each member in turn"], "method": "Plane-wave PAW DFT, on periodic slabs. Learned potentials quenched any glass and proposed the poses and paths, and r²SCAN+rVV10 refined the lowest, so it gives the structures, bond lengths and charges. The other functionals' energies are single points on those structures, with hybrids only where the slab has a gap. A lower pose or path may exist, and only a few sorts of first reaction were searched.", "known_errors": "Such calculations failed our test of whether they predict a measured selectivity. A kinetic rule, which we fixed beforehand, turned their energies into a call of growth on one surface, on the other, or with no selectivity. It was right for 22 of 50 published cases (44%), where always saying “no selectivity” is right for 25. Of the 25 selective cases it got 6 and had 3 backwards, and it called 9 of the other 25 selective. Where all the functionals agreed it was right for 19 of 38. On 24 further cases it got 11, as does that same guess. This tests the slabs, the energies and that rule together, and says nothing of any one energy's accuracy. The simpler comparisons of rates that are given here weren't tested themselves, and neither they nor the methods' agreement should be read as a forecast of whether or where a film grows. Each surface is one small, ideal patch, which is taken to stay as it is. A rate is that of the most reactive site that was found, however scarce, so a face with few such sites can seem as reactive as one with many. Steps, grain boundaries, dirt, later reactions, the precursor's decomposition in the gas and the growth of nuclei are left out, so a ratio of first steps' rates isn't a film's selectivity. This method's transition states missed our check against measurements: r²SCAN+rVV10 put 18 of 19, mostly of small molecules on silicon and metals, lower against the gas than experiments do, and was off by 0.38 eV on average (76% of their mean size, or 3.7 decades in a rate at 250 °C), and rev-vdW-DF2 by 0.30 eV (59%). A second check judged r²SCAN+rVV10's mean errors by pass marks that we fixed beforehand. Its measurements are mostly of small molecules, and its desorptions mostly of weakly bound ones, near 200 K. The 55 free-energy barriers to desorption from metals were 22% off, mostly too high, which passes, but is no better than guessing one value for all (rev-vdW-DF2 was 30% off, mostly too low, and misses). Without Au and Ag r²SCAN+rVV10's error is 32%, which would miss. The 31 on bare oxides and graphite were 18% off, which passes (rev-vdW-DF2 was 29% off, and misses). The 20 prefactors of desorption were 1.5 decades off, mostly too high, which only just passes, but is no better than guessing one value for all. The 16 free-energy barriers to a first reaction on metals were 26% off, mostly too low, which misses (rev-vdW-DF2 was 26% off, mostly too low, and misses). The 14 free-energy barriers to a layer's decomposition on metals were 51% off, mostly too high, which misses, and is no better than guessing one value for all (rev-vdW-DF2 was 50% off, and misses). The worst was four times too high, in a perfect layer that left its fragments no free site, and 3 more layers gave no value. The 10 chances that a precursor reacts at a collision were 4.2 decades off, too high in 8, which misses, and is no better than guessing one value for all (rev-vdW-DF2 was 4.0 decades off, too high in 8, and misses). About half of those references are our estimates from the dose that saturates a face, whereas the calculation is for its best site. The 12 chances that H₂ or CH₄ reacts at a collision with a metal were 1.6 decades off, too high in 12, which passes (rev-vdW-DF2 was 1.0 decades off, too high in 10, and passes). The 43 full layers' densities were 27% off, which misses. On metals the outcome was right for 42 of 43 molecules that react on heating, and 18 of 27 that leave whole, which misses. Another 5 of its slowest cases hadn't ended. No rate was checked for a precursor of Mo, Ru or Hf, on a native oxide, or for any precursor on a layer. The dried SiO₂ slab isn't in its lowest form. The values here count from the slab as it was prepared, unless they say otherwise. ", "definitions": "Energies are electronic ones, in eV, with no zero-point term. A binding energy, a top and a reaction energy count from the surface and the molecule apart, and are negative where they lie lower. A reaction's top is its highest saddle, or what stands in for one, and its products may lie higher still. Its barrier is that top above the whole molecule's bound state, as it's given. No barrier was searched between that state and the gas or a path's start, so the desorption barrier is taken as the binding's size. A reaction's values are those of the site where its path was followed, and its product may lie lower at another. A table of the fastest reaction's rates takes each method's own fastest at each temperature. A star marks what is bound to the surface, and ·H a molecule or ligand that has taken up a hydrogen.", "rates": {"about": "Rates are by transition-state theory, from each named method's energies on r²SCAN+rVV10's structures, with a value for each temperature. The spread is the range of the methods' logarithms. rev-vdW-DF2 and optB88-vdW are close kin, so their agreement shows little. Gases are ideal, with their translation, rigid rotation, symmetry number and spin. Calculated vibrations are r²SCAN+rVV10's harmonic ones, of the whole molecule and of the surface's light atoms that it engages. A small imaginary one counts as real, and any under 50 cm⁻¹ is raised to that. Estimated vibrations come from a rule of ours, which turns a gas's rigid motions into soft vibrations and is fitted to calculated ones, so their prefactors are only typical ones. On 919 calculated states, most of them outside that fit, it misses the free energy's thermal part by 12% on average (about 13-fold in a rate at 280 °C), and by far more with bulky ligands, so it's shifted to match a like calculated state where there is one. Every site is taken to cover 0.2 nm², to match the calculated one, to ignore its neighbours and to trap each molecule that strikes it while it's empty. Desorption follows from that by detailed balance. “At once” marks a constant over kT/h, about 10¹³ s⁻¹, where this theory fails and no spread is given. A reaction's rate is how fast an unreacted site is converted for good, if that were its only reaction. A product can fall back until its by-product leaves, or until a further step uses it up, which is assumed to take a second. Only the time that a site spends unreacted is counted, so a rate can exceed that step's. An H atom that splits off an arriving molecule on a metal is assumed not to return. The rate includes the wait for a molecule, so it can't exceed the collisions, and methods that all reach that limit may still differ on the barrier. Tunnelling, other conformers and a weakly bound molecule's free gliding are left out, so the spread isn't the whole error. These are single steps on an ideal face, and not rates of growth.", "celsius": [150, 250, 350], "pressures_Pa": {"precursor": 10, "co-reactant": 100}}, "surfaces": {"Ru(0001)": {"is": "bare Ru(0001)", "work_function_eV": {"r²SCAN+rVV10": 5.15}}, "dried SiO₂": {"is": "dried amorphous SiO₂, with strained, exposed Si and 1.4 free OH per nm²", "note": "This is one patch of 1.5 nm² of one glass, whose sites differ from each other and from other patches'. It has strained small rings, and hollows about 5 Å deep. Its two silanols are a vicinal pair, with no hydrogen bond. One top Si is strongly flattened, and may be unusually reactive.", "slab's_band_edges_from_the_vacuum_eV": {"r²SCAN+rVV10": {"highest_filled": -8.0, "lowest_empty": -2.2}, "HSE06-D3(BJ)": {"highest_filled": -8.93, "lowest_empty": -2.02}}}}, "precursor_on_the_clean_surfaces": {"Ru(0001)": {"cell": "1.01 nm², 64 atoms before the gas, 3×3 k-points and 540 eV", "doubts": ["Some of these results are doubtful; see the notes after them."], "whole_molecule": {"held_by": "10 bonds between its C and the face's Ru, 3 bonds between its Ru and the face's Ru and 1 bond between its O and the face's Ru", "shortest_distances_Å": {"its C to the face's Ru": 2.0, "its Ru to the face's Ru": 2.66, "its O to the face's Ru": 2.19}, "its_most_stretched_bond": "Ru–C, by 61%", "bader_charge_of_the_bound_molecule_e": -1.39, "binding_energy_eV": {"r²SCAN+rVV10": -4.17, "rev-vdW-DF2": -3.54, "optB88-vdW": -3.2, "spread": "0.97 eV (23%)"}, "vibrations": "calculated", "desorption": {"log10_prefactor_per_second_at_250_C": 18.9, "log10_rate_constant_per_second": {"r²SCAN+rVV10": [-32.3, -22.5, -15.8], "rev-vdW-DF2": [-24.7, -16.3, -10.7], "optB88-vdW": [-20.7, -13.1, -8.0], "spread": [11.6, 9.4, 7.8]}}}, "fastest_reaction_by_r²SCAN+rVV10_at_250_C": {"equation": "Ru(tmm)(CO)₃ → C₇H₅O₃Ru* + H*, by C–H scission", "doubts": ["Its top is the highest structure on the lowest way through all that DFT's search calculated, and may be no true saddle.", "Some of these results are doubtful; see the notes after them."], "sort": "scission of one of its C–H bonds", "lengths_at_its_top_Å": {"C–H, parting": 1.57}, "bader_charge_of_the_gas's_atoms_at_its_end_e": -1.74, "barrier_eV": {"r²SCAN+rVV10": 0.26, "rev-vdW-DF2": 0.26, "optB88-vdW": 0.31, "spread": "0.05 eV (19%)"}, "top_eV": {"r²SCAN+rVV10": -3.91, "rev-vdW-DF2": -3.27, "optB88-vdW": -2.89, "spread": "1.02 eV (26%)"}, "reaction_energy_eV": {"r²SCAN+rVV10": -4.55, "rev-vdW-DF2": -3.88, "optB88-vdW": -3.49, "spread": "1.06 eV (23%)"}, "vibrations": "calculated", "log10_prefactor_per_second_at_250_C": 13.1, "notes_on_the_results": {"doubts": ["An approximate top stands in for its transition state, so its rate is rough."]}}, "log10_rate_of_the_fastest_reaction_per_site_per_second": {"r²SCAN+rVV10": [4.2, 4.2, 4.1], "rev-vdW-DF2": [4.2, 4.2, 4.1], "optB88-vdW": [4.2, 4.2, 4.1], "spread": [0.0, 0.0, 0.0]}, "other_reactions": [{"equation": "Ru(tmm)(CO)₃ → Ru(tmm)(CO)₂* + CO*", "doubts": ["Some of these results are doubtful; see the notes after them."], "r²SCAN+rVV10": {"top_eV": -3.94, "reaction_energy_eV": -4.26}, "notes_on_the_results": {"doubts": ["At 250 °C its product mostly falls back.", "Its top has no imaginary vibration among the atoms that were moved, so it's very flat, or needs more of the face to move.", "Its reaction energy is that of a lower form of the product, to which no way was calculated."]}}], "notes_on_the_results": {"doubts": ["The bound molecule has a bond far longer than in the gas (Ru–C, by 61%), so it's only loosely called whole. Its binding, and the barriers that count from it, are those of a molecule that has already opened or partly come apart."]}}, "dried SiO₂": {"cell": "1.45 nm², 95 atoms before the gas, 1×1 k-points and 540 eV", "whole_molecule": {"held_by": "no bond or hydrogen bond, going by distances", "shortest_distances_Å": {"its O to the face's H": 2.33}, "bader_charge_of_the_bound_molecule_e": -0.01, "binding_energy_eV": {"r²SCAN+rVV10": -0.71, "rev-vdW-DF2": -0.55, "optB88-vdW": -0.89, "HSE06-D3(BJ)": -0.77, "ωB97M-V": -0.75, "spread": "0.34 eV (48%)"}, "vibrations": "calculated", "desorption": {"log10_prefactor_per_second_at_250_C": 17.6, "log10_rate_constant_per_second": {"r²SCAN+rVV10": [10.5, 11.9, 12.8], "rev-vdW-DF2": [12.4, "at once", "at once"], "optB88-vdW": [8.4, 10.2, 11.4], "HSE06-D3(BJ)": [9.8, 11.3, 12.3], "ωB97M-V": [10.1, 11.5, 12.5], "spread": [4.0, null, null]}}}, "fastest_reaction_by_r²SCAN+rVV10_at_250_C": {"equation": "O–H* + Ru(tmm)(CO)₃ → O–Ru(CO)₃(tmm·H)*", "doubts": ["Some of these results are doubtful; see the notes after them."], "sort": "addition of the face's O–H to its tmm ligand and its Ru", "lengths_at_its_top_Å": {"O–H, parting": 0.99, "H–C, forming": 1.91, "Ru–O, forming": 2.76}, "bader_charge_of_the_gas's_atoms_at_its_end_e": 0.7, "barrier_eV": {"r²SCAN+rVV10": 0.92, "rev-vdW-DF2": 0.83, "optB88-vdW": 0.84, "HSE06-D3(BJ)": 0.97, "ωB97M-V": 1.13, "spread": "0.30 eV (33%)"}, "top_eV": {"r²SCAN+rVV10": 0.21, "rev-vdW-DF2": 0.28, "optB88-vdW": -0.05, "HSE06-D3(BJ)": 0.2, "ωB97M-V": 0.39, "spread": "0.44 eV (210%)"}, "reaction_energy_eV": {"r²SCAN+rVV10": -1.03, "rev-vdW-DF2": -0.9, "optB88-vdW": -1.23, "HSE06-D3(BJ)": -1.05, "ωB97M-V": -1.12, "spread": "0.33 eV (32%)"}, "vibrations": "calculated", "log10_prefactor_per_second_at_250_C": 12.7, "notes_on_the_results": {"doubts": ["By r²SCAN+rVV10 at 250 °C its product mostly falls back, so its rate rests on the assumed further step, and would be higher if that is quicker.", "One of its bonds parts where no saddle was located, so its saddle is that of another stage.", "Its saddle is very loose, or another motion's.", "A path with a saddle 0.62 eV lower was passed over, for its poorer product or its other stages.", "Its reaction energy is that of a lower form of the product, to which no way was calculated."]}}, "log10_rate_of_the_fastest_reaction_per_site_per_second": {"r²SCAN+rVV10": [-4.0, -4.9, -6.3], "rev-vdW-DF2": [-4.9, -6.1, -7.3], "optB88-vdW": [-1.0, -2.9, -4.7], "HSE06-D3(BJ)": [-3.8, -4.6, -6.1], "ωB97M-V": [-6.1, -5.1, -5.6], "spread": [5.1, 3.2, 2.6]}, "other_reactions": [{"equation": "Ru(tmm)(CO)₃ → Ru(tmm)(CO)₂* + CO", "r²SCAN+rVV10": {"top_eV": 1.14, "reaction_energy_with_the_by_product_in_the_gas_eV": 0.91}, "notes_on_the_results": {"doubts": ["A path with a saddle 0.17 eV lower was passed over, for its poorer product or its other stages."]}}]}}, "co_reactant_on_the_clean_surface": {"Ru(0001)": {"cell": "1.01 nm², 64 atoms before the gas, 3×3 k-points and 510 eV", "doubts": ["Some of these results are doubtful; see the notes after them."], "whole_molecule": {"held_by": "2 bonds between its H and the face's Ru", "shortest_distances_Å": {"its H to the face's Ru": 1.7}, "its_most_stretched_bond": "H–H, by 28%", "bader_charge_of_the_bound_molecule_e": -0.07, "binding_energy_eV": {"r²SCAN+rVV10": -0.68, "rev-vdW-DF2": -0.51, "optB88-vdW": -0.43, "spread": "0.25 eV (37%)"}, "vibrations": "calculated", "desorption": {"log10_prefactor_per_second_at_250_C": 14.7, "log10_rate_constant_per_second": {"r²SCAN+rVV10": [7.1, 8.5, 9.5], "rev-vdW-DF2": [9.1, 10.2, 10.9], "optB88-vdW": [10.1, 11.0, 11.6], "spread": [3.0, 2.5, 2.1]}}}, "fastest_reaction_by_r²SCAN+rVV10_at_250_C": {"equation": "H₂ → H* + H*", "doubts": ["Some of these results are doubtful; see the notes after them."], "sort": "scission of its H–H bond", "lengths_at_its_top_Å": {"H–H, parting": 1.17}, "bader_charge_of_the_gas's_atoms_at_its_end_e": -0.56, "barrier_eV": {"r²SCAN+rVV10": 0.02, "rev-vdW-DF2": 0.03, "optB88-vdW": 0.04, "spread": "0.02 eV"}, "top_eV": {"r²SCAN+rVV10": -0.66, "rev-vdW-DF2": -0.48, "optB88-vdW": -0.38, "spread": "0.28 eV (42%)"}, "reaction_energy_eV": {"r²SCAN+rVV10": -1.38, "rev-vdW-DF2": -1.17, "optB88-vdW": -1.04, "spread": "0.34 eV (25%)"}, "vibrations": "calculated", "notes_on_the_results": {"doubts": ["By r²SCAN+rVV10 at 250 °C its H could return within a second, so its rate holds only if that H is carried off."]}}, "log10_rate_of_the_fastest_reaction_per_site_per_second": {"r²SCAN+rVV10": [6.3, 6.2, 6.2], "rev-vdW-DF2": [6.3, 6.2, 6.2], "optB88-vdW": [6.3, 6.2, 6.2], "spread": [0.0, 0.0, 0.0]}, "notes_on_the_results": {"doubts": ["The bound molecule has a bond far longer than in the gas (H–H, by 28%), so it's only loosely called whole."]}}}, "comparison": {"about": "These are calculated steps on ideal slabs, and no forecast of whether or where a film grows, even where the methods agree. A rule that we built on such steps called 22 of 50 published cases of selective deposition rightly (44%), where always saying “no selectivity” gets 25. What follows comes from the same states as the rates above. The precursor's uptake is how often an empty site gains it for at least a second. Where the bound molecule stays that long, every collision is assumed to count, less any that a calculated saddle before that state turns back. Otherwise it's the collisions times the chance of its likeliest reaction that leaves its central atom there. It has a range where a product can fall back or carry that atom off, or where the whole molecule, if it ignored its neighbours, would fill most sites but leaves within a second, as the further step that uses that state up takes a second or no time. Where r²SCAN+rVV10 has a by-product leave within that second, its calculated exit is the further step, and gives no range.", "log10_of_the_precursor's_uptake_on_Ru(0001)_over_that_on_dried SiO₂": {"r²SCAN+rVV10": [8.3, "7.6 to 9.1", "7.2 to 10.4"], "rev-vdW-DF2": [9.1, "8.2 to 10.2", "7.7 to 11.4"], "optB88-vdW": [5.2, "5.1 to 7.1", "5.0 to 8.8"], "spread": [3.9, 3.1, 2.7]}, "at_250_C": "By r²SCAN+rVV10, on Ru(0001) the precursor binds by 4.2 eV and stays, and is assumed to be taken up at every collision, which is an upper limit, as any barrier on its way in is left out. On Ru(0001) its bound state already has a bond far longer than in the gas, and so is partly reacted. On dried SiO₂ the precursor is taken up by reacting (O–H* + Ru(tmm)(CO)₃ → O–Ru(CO)₃(tmm·H)*), at about 10^-5 s⁻¹, or at about 10^-3 s⁻¹ if that product, which can fall back, is used up at once. On dried SiO₂ part of that reaction's way has no calculated top, so the rate may be too high. On dried SiO₂ that reaction may have an easier way than the one that is given, so the rate may be too low. Its calculated uptake is at least tenfold faster on Ru(0001) by all 3 methods."}}